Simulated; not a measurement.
{"formula": "Y2Rh5InB2", "space_group": "P4/mbm", "property": "plasma frequency and Fermi velocity", "method": {"name": "r²SCAN", "program": "The DFT code and BoltzTraP2 26.3.1", "known_error": "In our tests on 28 metals, its plasma frequencies missed the measured ones by 13% in the median and were mostly too high, most of all in the magnets Fe and FeSn, at 1.7 and 2.6 times the measured."}, "notes": ["BoltzTraP2 interpolated the bands from 200 irreducible k-points. The sums over the Fermi surface are at 300 K, without spin–orbit coupling. The plasma frequency is Drude's, unscreened. All electrons are taken to have one mean free path λ, which isn't calculated. Correlations that make electrons heavier are left out."], "values": {"plasma_frequency_eV": 2.99, "rms_fermi_velocity_1e5_m_per_s": 4.03, "resistivity_times_mean_free_path_1e-16_ohm_m2": 24.4, "lowest_plasma_frequency_eV": 2.49, "highest_plasma_frequency_eV": 3.8, "resistivity_times_mean_free_path_along_best_axis_1e-16_ohm_m2": 14.9, "resistivity_times_mean_free_path_along_worst_axis_1e-16_ohm_m2": 35.8}, "structure": {"cell": {"a": 9.612, "c": 3.203}, "sites": [["Y", "4g", 0.176, 0.676, 0], ["Rh", "2c", 0, 0.5, 0.5], ["Rh", "8j", 0.0705, 0.2269, 0.5], ["In", "2a", 0, 0, 0], ["B", "4g", 0.3793, 0.8793, 0]], "relaxed_in": "r²SCAN", "starting_structure": "a calculated one from the Alexandria database"}, "ground_state": {"method": "r²SCAN", "program": "dft", "energy_above_hull_meV_per_atom": 0, "magnetic_order": "none"}, "notes_on_the_results": {"notes": ["The plasma frequency is 2.49 eV in the ab plane and 3.80 along c, with a root mean square of 2.99. On their own k-mesh, these sums have 0.31 states per eV and atom at the Fermi level.", "The resistivity times λ is 35.8 × 10⁻¹⁶ Ω m² in the ab plane and 14.9 along c, with a harmonic mean of 24.4."]}, "run_times": {"this_property": ["r²SCAN single point with band energies, 5 runs (20 atoms, 144 k-points): from 14 s (bands at 42 k-points) to 49 s (bands at 320 k-points) on 16 vCPUs (Intel Xeon), summing to 2.8 min.", "BoltzTraP2, band interpolation and Boltzmann transport, 3 runs (20 atoms, 12 bands): from 3 s (42 irreducible k-points) to 4 s (200 irreducible k-points) on 4 vCPUs (AMD EPYC), summing to 10 s.", "Together these used 45 vCPU-minutes."]}}